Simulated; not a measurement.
{"material": "amorphous Ba₀.₈Ti₀.₂O₁.₂ on GaN", "family": "amorphous insulators on GaN and silicon carbide", "design": {"channel": "GaN", "host": "Ba", "guest": "Ti", "share": 0.2, "nitrogen": 0}, "what": "one periodic stack of amorphous Ba₀.₈Ti₀.₂O₁.₂ and GaN(0001), with two interfaces", "formula": "Ba36Ga120Ti9H18N120O63", "method": "Quenched from the melt with the learned potential PET-MAD, and partly relaxed in r²SCAN with the channel's inner planes held. The barriers use this stack's line-up, HSE06 edges for the channel, and dielectric-dependent PBE0 edges for the vibrating glass. The channel is two mirrored halves, whose backs are capped with hydrogen and face each other across a gap.", "check_against_measurements": {"summary": "Barriers for holes were compared with 18 photoemission values from three groups, mostly of simple oxides on GaN. A change of insulator within one group's values was 0.63 eV off, against 1.03 eV for predicting no change, but among the metal oxides alone it was hardly better than predicting no change. Barriers for electrons failed the same check (1.6 eV off, no better than no change), and oxynitrides, the interface's own dipole and the other properties are unchecked.", "properties": {"barrier for holes": {"bar": "missed, with an error in a change of 0.63 eV, where 0.5 was allowed and predicting no change gives 1.03", "least_change_taken_as_resolved": "0.65 eV"}}, "failed": {"barrier for electrons": "an error in a change of 1.63 eV, against a bar of 0.50 and 1.60 for predicting no change"}}, "known_limit": "Against 12 measured cases on GaN and SiC, ten of this method's conduction edges were within about 0.8 eV, as often high as low. MgO's was about 3 eV too low, and that of an oxide of Al and Ti 1.5 eV too high. So a change in the barrier for electrons between insulators was no better than predicting none.", "caveats": ["By our own rule, a cell is partly crystallised if its cations' strongest Bragg peak is over half a perfect crystal's. Glassy ones have 0.15 to 0.4 of it, and some lie between.", "The hybrid's gaps of these glasses can miss those of real films by about 2 eV either way. Silica's is 9.9 eV against a measured 8.9 (Afanas'ev and Stesmans, 2000), and MgO's barriers on GaN are 2.3 eV for holes and 0.1 for electrons, against a measured 1.2 and 2.8 (Supardan and colleagues, 2019)."], "quench_ps": 13.8, "partly_crystallised": false, "strongest_bragg_peak_of_the_cations": 0.233, "barriers_ev": {"electrons": 1.292, "holes": 0.198}, "r2scan_gap_at_one_k_point_ev": 1.79, "largest_force_left_ev_angstrom": 0.099, "structure_from_learned_potential": {"lattice_angstrom": [[9.567, 5.524, 0.0], [-9.567, 5.524, 0.0], [0.0, 0.0, 51.956]], "sites_fractional": [["Ga", 0.0059, 0.5141, 0.5439], ["Ga", 0.163, 0.8527, 0.539], ["Ga", 0.0093, 0.9902, 0.5382], ["Ga", 0.183, 0.3354, 0.5375], ["Ga", 0.3362, 0.6708, 0.5419], ["Ga", 0.3309, 0.1794, 0.5368], ["Ga", 0.4799, 0.4796, 0.5386], ["Ga", 0.6765, 0.833, 0.5424], ["Ga", 0.4995, 0.9982, 0.544], ["Ga", 0.6667, 0.3267, 0.542], ["Ga", 0.8241, 0.6558, 0.5326], ["Ga", 0.8519, 0.1694, 0.5424], ["N", 0.1714, 0.6823, 0.5297], ["N", 0.339, 0.0106, 0.5284], ["N", 0.1599, 0.1616, 0.525], ["N", 0.3347, 0.509, 0.5257], ["N", 0.5075, 0.8361, 0.5298], ["N", 0.5075, 0.332, 0.5261], ["N", 0.6547, 0.6543, 0.5287], ["N", 0.8425, 0.9985, 0.5284], ["N", 0.6748, 0.1625, 0.5304], ["N", 0.8329, 0.4928, 0.528], ["N", 0.9884, 0.8203, 0.5244], ["N", 0.0134, 0.3455, 0.5299], ["Ga", 0.1673, 0.6682, 0.4913], ["Ga", 0.3357, 0.0013, 0.4903], ["Ga", 0.1655, 0.1661, 0.4882], ["Ga", 0.3335, 0.5021, 0.489], ["Ga", 0.5009, 0.834, 0.4916], ["Ga", 0.5022, 0.3336, 0.4891], ["Ga", 0.6631, 0.6659, 0.4897], ["Ga", 0.8341, 0.0002, 0.4907], ["Ga", 0.6674, 0.165, 0.4918], ["Ga", 0.8335, 0.4963, 0.4898], ["Ga", 0.0001, 0.8331, 0.4877], ["Ga", 0.0012, 0.3352, 0.4912], ["N", 0.0, 0.5, 0.4777], ["N", 0.1667, 0.8333, 0.4777], ["N", 0.0, 0.0, 0.4777], ["N", 0.1667, 0.3333, 0.4777], ["N", 0.3333, 0.6667, 0.4777], ["N", 0.3333, 0.1667, 0.4777], ["N", 0.5, 0.5, 0.4777], ["N", 0.6667, 0.8333, 0.4777], ["N", 0.5, 0.0, 0.4777], ["N", 0.6667, 0.3333, 0.4777], ["N", 0.8333, 0.6667, 0.4777], ["N", 0.8333, 0.1667, 0.4777], ["Ga", 0.0, 0.5, 0.44], ["Ga", 0.1667, 0.8333, 0.44], ["Ga", 0.0, 0.0, 0.44], ["Ga", 0.1667, 0.3333, 0.44], ["Ga", 0.3333, 0.6667, 0.44], ["Ga", 0.3333, 0.1667, 0.44], ["Ga", 0.5, 0.5, 0.44], ["Ga", 0.6667, 0.8333, 0.44], ["Ga", 0.5, 0.0, 0.44], ["Ga", 0.6667, 0.3333, 0.44], ["Ga", 0.8333, 0.6667, 0.44], ["Ga", 0.8333, 0.1667, 0.44], ["N", 0.1667, 0.6667, 0.4277], ["N", 0.3333, 1.0, 0.4277], ["N", 0.1667, 0.1667, 0.4277], ["N", 0.3333, 0.5, 0.4277], ["N", 0.5, 0.8333, 0.4277], ["N", 0.5, 0.3333, 0.4277], ["N", 0.6667, 0.6667, 0.4277], ["N", 0.8333, 1.0, 0.4277], ["N", 0.6667, 0.1667, 0.4277], ["N", 0.8333, 0.5, 0.4277], ["N", 0.0, 0.8333, 0.4277], ["N", 1.0, 0.3333, 0.4277], ["Ga", 0.1667, 0.6667, 0.3901], ["Ga", 0.3333, 1.0, 0.3901], ["Ga", 0.1667, 0.1667, 0.3901], ["Ga", 0.3333, 0.5, 0.3901], ["Ga", 0.5, 0.8333, 0.3901], ["Ga", 0.5, 0.3333, 0.3901], ["Ga", 0.6667, 0.6667, 0.3901], ["Ga", 0.8333, 1.0, 0.3901], ["Ga", 0.6667, 0.1667, 0.3901], ["Ga", 0.8333, 0.5, 0.3901], ["Ga", 0.0, 0.8333, 0.3901], ["Ga", 1.0, 0.3333, 0.3901], ["N", 0.0, 0.5, 0.3777], ["N", 0.1667, 0.8333, 0.3777], ["N", 0.0, 0.0, 0.3777], ["N", 0.1667, 0.3333, 0.3777], ["N", 0.3333, 0.6667, 0.3777], ["N", 0.3333, 0.1667, 0.3777], ["N", 0.5, 0.5, 0.3777], ["N", 0.6667, 0.8333, 0.3777], ["N", 0.5, 0.0, 0.3777], ["N", 0.6667, 0.3333, 0.3777], ["N", 0.8333, 0.6667, 0.3777], ["N", 0.8333, 0.1667, 0.3777], ["Ga", 0.0, 0.5, 0.3401], ["Ga", 0.1667, 0.8333, 0.3401], ["Ga", 0.0, 0.0, 0.3401], ["Ga", 0.1667, 0.3333, 0.3401], ["Ga", 0.3333, 0.6667, 0.3401], ["Ga", 0.3333, 0.1667, 0.3401], ["Ga", 0.5, 0.5, 0.3401], ["Ga", 0.6667, 0.8333, 0.3401], ["Ga", 0.5, 0.0, 0.3401], ["Ga", 0.6667, 0.3333, 0.3401], ["Ga", 0.8333, 0.6667, 0.3401], ["Ga", 0.8333, 0.1667, 0.3401], ["N", 0.1667, 0.6667, 0.3278], ["N", 0.3333, 1.0, 0.3278], ["N", 0.1667, 0.1667, 0.3278], ["N", 0.3333, 0.5, 0.3278], ["N", 0.5, 0.8333, 0.3278], ["N", 0.5, 0.3333, 0.3278], ["N", 0.6667, 0.6667, 0.3278], ["N", 0.8333, 1.0, 0.3278], ["N", 0.6667, 0.1667, 0.3278], ["N", 0.8333, 0.5, 0.3278], ["N", 0.0, 0.8333, 0.3278], ["N", 1.0, 0.3333, 0.3278], ["H", 0.3333, 1.0, 0.3081], ["H", 0.1667, 0.1667, 0.3081], ["H", 0.3333, 0.5, 0.3081], ["H", 0.5, 0.8333, 0.3081], ["H", 0.6667, 0.6667, 0.3081], ["H", 0.6667, 0.1667, 0.3081], ["H", 0.8333, 0.5, 0.3081], ["H", 0.0, 0.8333, 0.3081], ["H", 1.0, 0.3333, 0.3081], ["Ga", 0.0079, 0.5201, 0.0014], ["Ga", 0.1495, 0.8126, 0.0002], ["Ga", 0.9994, 0.997, 0.9983], ["Ga", 0.16, 0.3408, 0.9978], ["Ga", 0.3389, 0.6653, 0.0076], ["Ga", 0.3277, 0.164, 0.9984], ["Ga", 0.4953, 0.4948, 0.9985], ["Ga", 0.6695, 0.8373, 0.9962], ["Ga", 0.495, 0.9995, 0.0007], ["Ga", 0.6643, 0.3332, 0.9995], ["Ga", 0.8334, 0.6684, 0.0082], ["Ga", 0.8309, 0.1739, 0.9981], ["N", 0.1767, 0.6691, 0.0157], ["N", 0.3193, 0.9902, 0.0108], ["N", 0.1637, 0.1708, 0.0103], ["N", 0.3334, 0.4967, 0.0132], ["N", 0.5042, 0.8361, 0.0119], ["N", 0.496, 0.3297, 0.012], ["N", 0.6638, 0.667, 0.0115], ["N", 0.8338, 0.0036, 0.0106], ["N", 0.6616, 0.1663, 0.0125], ["N", 0.8304, 0.4986, 0.0129], ["N", 0.9996, 0.8335, 0.0144], ["N", 0.9963, 0.3433, 0.012], ["Ga", 0.1667, 0.667, 0.0523], ["Ga", 0.3313, 0.9993, 0.0492], ["Ga", 0.1665, 0.1675, 0.0487], ["Ga", 0.3327, 0.4967, 0.0507], ["Ga", 0.5031, 0.8361, 0.0504], ["Ga", 0.4993, 0.3323, 0.0494], ["Ga", 0.6636, 0.6669, 0.0501], ["Ga", 0.8338, 0.0009, 0.0486], ["Ga", 0.6672, 0.1671, 0.0497], ["Ga", 0.8324, 0.4971, 0.0511], ["Ga", 0.0021, 0.8361, 0.0515], ["Ga", 0.9996, 0.3337, 0.0494], ["N", 0.0, 0.5, 0.0623], ["N", 0.1667, 0.8333, 0.0623], ["N", 0.0, 0.0, 0.0623], ["N", 0.1667, 0.3333, 0.0623], ["N", 0.3333, 0.6667, 0.0623], ["N", 0.3333, 0.1667, 0.0623], ["N", 0.5, 0.5, 0.0623], ["N", 0.6667, 0.8333, 0.0623], ["N", 0.5, 0.0, 0.0623], ["N", 0.6667, 0.3333, 0.0623], ["N", 0.8333, 0.6667, 0.0623], ["N", 0.8333, 0.1667, 0.0623], ["Ga", 0.0, 0.5, 0.1], ["Ga", 0.1667, 0.8333, 0.1], ["Ga", 0.0, 0.0, 0.1], ["Ga", 0.1667, 0.3333, 0.1], ["Ga", 0.3333, 0.6667, 0.1], ["Ga", 0.3333, 0.1667, 0.1], ["Ga", 0.5, 0.5, 0.1], ["Ga", 0.6667, 0.8333, 0.1], ["Ga", 0.5, 0.0, 0.1], ["Ga", 0.6667, 0.3333, 0.1], ["Ga", 0.8333, 0.6667, 0.1], ["Ga", 0.8333, 0.1667, 0.1], ["N", 0.1667, 0.6667, 0.1123], ["N", 0.3333, 1.0, 0.1123], ["N", 0.1667, 0.1667, 0.1123], ["N", 0.3333, 0.5, 0.1123], ["N", 0.5, 0.8333, 0.1123], ["N", 0.5, 0.3333, 0.1123], ["N", 0.6667, 0.6667, 0.1123], ["N", 0.8333, 1.0, 0.1123], ["N", 0.6667, 0.1667, 0.1123], ["N", 0.8333, 0.5, 0.1123], ["N", 0.0, 0.8333, 0.1123], ["N", 1.0, 0.3333, 0.1123], ["Ga", 0.1667, 0.6667, 0.15], ["Ga", 0.3333, 1.0, 0.15], ["Ga", 0.1667, 0.1667, 0.15], ["Ga", 0.3333, 0.5, 0.15], ["Ga", 0.5, 0.8333, 0.15], ["Ga", 0.5, 0.3333, 0.15], ["Ga", 0.6667, 0.6667, 0.15], ["Ga", 0.8333, 1.0, 0.15], ["Ga", 0.6667, 0.1667, 0.15], ["Ga", 0.8333, 0.5, 0.15], ["Ga", 0.0, 0.8333, 0.15], ["Ga", 1.0, 0.3333, 0.15], ["N", 0.0, 0.5, 0.1623], ["N", 0.1667, 0.8333, 0.1623], ["N", 0.0, 0.0, 0.1623], ["N", 0.1667, 0.3333, 0.1623], ["N", 0.3333, 0.6667, 0.1623], ["N", 0.3333, 0.1667, 0.1623], ["N", 0.5, 0.5, 0.1623], ["N", 0.6667, 0.8333, 0.1623], ["N", 0.5, 0.0, 0.1623], ["N", 0.6667, 0.3333, 0.1623], ["N", 0.8333, 0.6667, 0.1623], ["N", 0.8333, 0.1667, 0.1623], ["Ga", 0.0, 0.5, 0.2], ["Ga", 0.1667, 0.8333, 0.2], ["Ga", 0.0, 0.0, 0.2], ["Ga", 0.1667, 0.3333, 0.2], ["Ga", 0.3333, 0.6667, 0.2], ["Ga", 0.3333, 0.1667, 0.2], ["Ga", 0.5, 0.5, 0.2], ["Ga", 0.6667, 0.8333, 0.2], ["Ga", 0.5, 0.0, 0.2], ["Ga", 0.6667, 0.3333, 0.2], ["Ga", 0.8333, 0.6667, 0.2], ["Ga", 0.8333, 0.1667, 0.2], ["N", 0.1667, 0.6667, 0.2123], ["N", 0.3333, 1.0, 0.2123], ["N", 0.1667, 0.1667, 0.2123], ["N", 0.3333, 0.5, 0.2123], ["N", 0.5, 0.8333, 0.2123], ["N", 0.5, 0.3333, 0.2123], ["N", 0.6667, 0.6667, 0.2123], ["N", 0.8333, 1.0, 0.2123], ["N", 0.6667, 0.1667, 0.2123], ["N", 0.8333, 0.5, 0.2123], ["N", 0.0, 0.8333, 0.2123], ["N", 1.0, 0.3333, 0.2123], ["H", 0.3333, 1.0, 0.2319], ["H", 0.1667, 0.1667, 0.2319], ["H", 0.3333, 0.5, 0.2319], ["H", 0.5, 0.8333, 0.2319], ["H", 0.6667, 0.6667, 0.2319], ["H", 0.6667, 0.1667, 0.2319], ["H", 0.8333, 0.5, 0.2319], ["H", 0.0, 0.8333, 0.2319], ["H", 1.0, 0.3333, 0.2319], ["O", 0.3112, 0.4778, 0.6992], ["Ba", 0.7185, 0.198, 0.8829], ["Ba", 0.559, 0.8163, 0.8061], ["O", 0.4896, 0.4957, 0.9641], ["O", 0.54, 0.9761, 0.7041], ["O", 0.7264, 0.8265, 0.5756], ["O", 0.0879, 0.8929, 0.8285], ["O", 0.9283, 0.4071, 0.7092], ["Ba", 0.1654, 0.7175, 0.7952], ["Ba", 0.4713, 0.8492, 0.9272], ["O", 0.3769, 0.9059, 0.8259], ["Ti", 0.8132, 0.6018, 0.8854], ["O", 0.262, 0.7988, 0.8972], ["Ti", 0.5268, 0.0867, 0.8266], ["Ba", 0.4773, 0.446, 0.8511], ["Ba", 0.718, 0.6356, 0.9444], ["O", 0.6248, 0.7637, 0.7108], ["Ba", 0.7808, 0.4997, 0.6102], ["O", 0.5469, 0.1837, 0.7974], ["O", 0.0074, 0.774, 0.6426], ["O", 0.469, 0.2817, 0.6974], ["Ba", 0.2317, 0.2165, 0.7158], ["O", 0.0588, 0.0252, 0.7536], ["O", 0.1182, 0.0027, 0.6819], ["Ba", 0.5555, 0.1701, 0.6687], ["O", 0.2252, 0.3644, 0.8664], ["O", 0.6638, 0.3407, 0.9635], ["O", 0.1495, 0.2306, 0.6273], ["Ti", 0.9072, 0.7706, 0.8223], ["O", 0.1577, 0.3853, 0.9646], ["Ba", 0.9632, 0.0015, 0.6018], ["O", 0.8524, 0.4707, 0.8957], ["Ba", 0.3866, 0.1814, 0.5995], ["O", 0.6369, 0.5504, 0.8952], ["O", 0.8705, 0.3427, 0.6353], ["O", 0.3079, 0.9278, 0.7612], ["Ti", 0.6739, 0.945, 0.7167], ["Ba", 0.8732, 0.0398, 0.9371], ["O", 0.9109, 0.7608, 0.9039], ["O", 0.5066, 0.1848, 0.8529], ["O", 0.4105, 0.3115, 0.756], ["O", 0.685, 0.0828, 0.8332], ["Ba", 0.9649, 0.4267, 0.9398], ["Ba", 0.5429, 0.1344, 0.7488], ["O", 0.8313, 0.1983, 0.9639], ["Ba", 0.7997, 0.8182, 0.6675], ["O", 0.2333, 0.6172, 0.6353], ["Ba", 0.1282, 0.8548, 0.7265], ["Ba", 0.0609, 0.2706, 0.8213], ["Ti", 0.0881, 0.2158, 0.8846], ["O", 0.3214, 0.342, 0.8081], ["O", 0.8135, 0.6361, 0.8486], ["Ba", 0.0174, 0.5498, 0.6652], ["Ba", 0.5771, 0.5086, 0.721], ["O", 0.3252, 0.6373, 0.5762], ["Ba", 0.5374, 0.7535, 0.6066], ["Ba", 0.8252, 0.8212, 0.7608], ["O", 0.0469, 0.6648, 0.9741], ["Ba", 0.9621, 0.1999, 0.6604], ["O", 0.4835, 0.6027, 0.7706], ["Ba", 0.2432, 0.622, 0.8623], ["Ba", 0.7384, 0.8638, 0.8669], ["O", 0.9518, 0.1206, 0.8619], ["Ba", 0.1384, 0.8982, 0.932], ["Ba", 0.4067, 0.726, 0.6718], ["O", 0.1976, 0.3881, 0.7618], ["O", 0.9974, 0.548, 0.5781], ["Ti", 0.9114, 0.5026, 0.736], ["O", 0.6794, 0.9686, 0.9023], ["O", 0.3283, 0.3311, 0.5619], ["O", 0.4879, 0.0087, 0.9654], ["O", 0.1532, 0.1111, 0.9014], ["O", 0.8113, 0.8553, 0.8124], ["O", 0.6408, 0.323, 0.5766], ["Ba", 0.2159, 0.7769, 0.6005], ["O", 0.0496, 0.4854, 0.8225], ["O", 0.8478, 0.6237, 0.7276], ["Ba", 0.124, 0.413, 0.5998], ["O", 0.3177, 0.9953, 0.6391], ["O", 0.8459, 0.0554, 0.7026], ["O", 0.119, 0.9563, 0.5655], ["O", 0.504, 0.1368, 0.918], ["Ba", 0.3168, 0.6272, 0.7355], ["Ba", 0.249, 0.0772, 0.79], ["O", 0.8138, 0.3642, 0.7598], ["O", 0.5684, 0.6504, 0.648], ["Ti", 0.3601, 0.4152, 0.7758], ["O", 0.9083, 0.6774, 0.7939], ["O", 0.9033, 0.1755, 0.5763], ["O", 0.2017, 0.7964, 0.6827], ["O", 0.489, 0.6815, 0.8464], ["O", 0.556, 0.3246, 0.6327], ["O", 0.3495, 0.1643, 0.9623], ["O", 0.0871, 0.6163, 0.7477], ["Ba", 0.2607, 0.9857, 0.8694], ["O", 0.7828, 0.9877, 0.6354], ["Ba", 0.3022, 0.3447, 0.9341], ["Ba", 0.7983, 0.4136, 0.8081], ["Ba", 0.3882, 0.3923, 0.6545], ["O", 0.0045, 0.9478, 0.9653], ["O", 0.6998, 0.9901, 0.7511], ["Ti", 0.515, 0.173, 0.9507], ["Ti", 0.1662, 0.9035, 0.6605], ["Ba", 0.9447, 0.2236, 0.7434], ["Ba", 0.7055, 0.1426, 0.6037], ["O", 0.0235, 0.2847, 0.9092], ["O", 0.6614, 0.8237, 0.9616], ["O", 0.4637, 0.9792, 0.579]]}, "structure_after_r2scan": {"lattice_angstrom": [[9.567, 5.524, 0.0], [-9.567, 5.524, 0.0], [0.0, 0.0, 51.956]], "sites_fractional": [["Ga", 0.0042, 0.5142, 0.5439], ["Ga", 0.1619, 0.8528, 0.5392], ["Ga", 0.0082, 0.9913, 0.5388], ["Ga", 0.1819, 0.3357, 0.5382], ["Ga", 0.3356, 0.6703, 0.542], ["Ga", 0.3295, 0.1799, 0.5366], ["Ga", 0.48, 0.4799, 0.5386], ["Ga", 0.6759, 0.8326, 0.5424], ["Ga", 0.4997, 0.9985, 0.5438], ["Ga", 0.667, 0.3285, 0.5419], ["Ga", 0.8245, 0.6572, 0.5338], ["Ga", 0.8503, 0.1688, 0.5429], ["N", 0.1708, 0.6824, 0.5297], ["N", 0.338, 0.0107, 0.5283], ["N", 0.1586, 0.1624, 0.525], ["N", 0.3338, 0.5082, 0.5257], ["N", 0.5071, 0.8359, 0.5297], ["N", 0.5065, 0.332, 0.5258], ["N", 0.6548, 0.6544, 0.5286], ["N", 0.8417, 0.9987, 0.5285], ["N", 0.6744, 0.1633, 0.5302], ["N", 0.8327, 0.4944, 0.5278], ["N", 0.988, 0.8215, 0.5246], ["N", 0.0122, 0.3454, 0.5302], ["Ga", 0.1673, 0.6684, 0.4915], ["Ga", 0.3355, 0.0014, 0.4905], ["Ga", 0.1652, 0.1663, 0.4884], ["Ga", 0.3333, 0.5019, 0.4892], ["Ga", 0.5009, 0.834, 0.4917], ["Ga", 0.5022, 0.3337, 0.4892], ["Ga", 0.6633, 0.6657, 0.49], ["Ga", 0.8342, 0.0004, 0.4909], ["Ga", 0.6675, 0.1652, 0.4919], ["Ga", 0.8334, 0.497, 0.49], ["Ga", 0.9997, 0.8329, 0.4881], ["Ga", 0.0014, 0.3354, 0.4916], ["N", 0.0, 0.5, 0.4777], ["N", 0.1667, 0.8333, 0.4777], ["N", 0.0, 0.0, 0.4777], ["N", 0.1667, 0.3333, 0.4777], ["N", 0.3333, 0.6667, 0.4777], ["N", 0.3333, 0.1667, 0.4777], ["N", 0.5, 0.5, 0.4777], ["N", 0.6667, 0.8333, 0.4777], ["N", 0.5, 0.0, 0.4777], ["N", 0.6667, 0.3333, 0.4777], ["N", 0.8333, 0.6667, 0.4777], ["N", 0.8333, 0.1667, 0.4777], ["Ga", 0.0, 0.5, 0.44], ["Ga", 0.1667, 0.8333, 0.44], ["Ga", 0.0, 0.0, 0.44], ["Ga", 0.1667, 0.3333, 0.44], ["Ga", 0.3333, 0.6667, 0.44], ["Ga", 0.3333, 0.1667, 0.44], ["Ga", 0.5, 0.5, 0.44], ["Ga", 0.6667, 0.8333, 0.44], ["Ga", 0.5, 0.0, 0.44], ["Ga", 0.6667, 0.3333, 0.44], ["Ga", 0.8333, 0.6667, 0.44], ["Ga", 0.8333, 0.1667, 0.44], ["N", 0.1667, 0.6667, 0.4277], ["N", 0.3333, 1.0, 0.4277], ["N", 0.1667, 0.1667, 0.4277], ["N", 0.3333, 0.5, 0.4277], ["N", 0.5, 0.8333, 0.4277], ["N", 0.5, 0.3333, 0.4277], ["N", 0.6667, 0.6667, 0.4277], ["N", 0.8333, 1.0, 0.4277], ["N", 0.6667, 0.1667, 0.4277], ["N", 0.8333, 0.5, 0.4277], ["N", 0.0, 0.8333, 0.4277], ["N", 1.0, 0.3333, 0.4277], ["Ga", 0.1667, 0.6667, 0.3901], ["Ga", 0.3333, 1.0, 0.3901], ["Ga", 0.1667, 0.1667, 0.3901], ["Ga", 0.3333, 0.5, 0.3901], ["Ga", 0.5, 0.8333, 0.3901], ["Ga", 0.5, 0.3333, 0.3901], ["Ga", 0.6667, 0.6667, 0.3901], ["Ga", 0.8333, 1.0, 0.3901], ["Ga", 0.6667, 0.1667, 0.3901], ["Ga", 0.8333, 0.5, 0.3901], ["Ga", 0.0, 0.8333, 0.3901], ["Ga", 1.0, 0.3333, 0.3901], ["N", 0.0, 0.5, 0.3777], ["N", 0.1667, 0.8333, 0.3777], ["N", 0.0, 0.0, 0.3777], ["N", 0.1667, 0.3333, 0.3777], ["N", 0.3333, 0.6667, 0.3777], ["N", 0.3333, 0.1667, 0.3777], ["N", 0.5, 0.5, 0.3777], ["N", 0.6667, 0.8333, 0.3777], ["N", 0.5, 0.0, 0.3777], ["N", 0.6667, 0.3333, 0.3777], ["N", 0.8333, 0.6667, 0.3777], ["N", 0.8333, 0.1667, 0.3777], ["Ga", 0.0, 0.5, 0.3401], ["Ga", 0.1667, 0.8333, 0.3401], ["Ga", 0.0, 0.0, 0.3401], ["Ga", 0.1667, 0.3333, 0.3401], ["Ga", 0.3333, 0.6667, 0.3401], ["Ga", 0.3333, 0.1667, 0.3401], ["Ga", 0.5, 0.5, 0.3401], ["Ga", 0.6667, 0.8333, 0.3401], ["Ga", 0.5, 0.0, 0.3401], ["Ga", 0.6667, 0.3333, 0.3401], ["Ga", 0.8333, 0.6667, 0.3401], ["Ga", 0.8333, 0.1667, 0.3401], ["N", 0.1667, 0.6667, 0.3278], ["N", 0.3333, 1.0, 0.3278], ["N", 0.1667, 0.1667, 0.3278], ["N", 0.3333, 0.5, 0.3278], ["N", 0.5, 0.8333, 0.3278], ["N", 0.5, 0.3333, 0.3278], ["N", 0.6667, 0.6667, 0.3278], ["N", 0.8333, 1.0, 0.3278], ["N", 0.6667, 0.1667, 0.3278], ["N", 0.8333, 0.5, 0.3278], ["N", 0.0, 0.8333, 0.3278], ["N", 1.0, 0.3333, 0.3278], ["H", 0.3333, 1.0, 0.3081], ["H", 0.1667, 0.1667, 0.3081], ["H", 0.3333, 0.5, 0.3081], ["H", 0.5, 0.8333, 0.3081], ["H", 0.6667, 0.6667, 0.3081], ["H", 0.6667, 0.1667, 0.3081], ["H", 0.8333, 0.5, 0.3081], ["H", 0.0, 0.8333, 0.3081], ["H", 1.0, 0.3333, 0.3081], ["Ga", 0.0081, 0.5187, 0.0007], ["Ga", 0.1501, 0.8139, 0.0], ["Ga", 0.0013, 0.0006, 0.9978], ["Ga", 0.1611, 0.3454, 0.998], ["Ga", 0.338, 0.6639, 0.0065], ["Ga", 0.3292, 0.1636, 0.9984], ["Ga", 0.494, 0.4927, 0.9985], ["Ga", 0.6694, 0.8347, 0.996], ["Ga", 0.4962, 0.9987, 0.0006], ["Ga", 0.6649, 0.3321, 0.9995], ["Ga", 0.8366, 0.6687, 0.0066], ["Ga", 0.8314, 0.1716, 0.9978], ["N", 0.1762, 0.6687, 0.0151], ["N", 0.3211, 0.9904, 0.0109], ["N", 0.1661, 0.174, 0.0102], ["N", 0.3347, 0.4977, 0.0135], ["N", 0.504, 0.8345, 0.0117], ["N", 0.4972, 0.3286, 0.0122], ["N", 0.6651, 0.6647, 0.0112], ["N", 0.8337, 0.002, 0.0107], ["N", 0.6627, 0.1656, 0.0124], ["N", 0.8313, 0.4982, 0.0128], ["N", 0.0004, 0.8359, 0.0139], ["N", 0.9951, 0.3421, 0.0121], ["Ga", 0.1669, 0.6669, 0.0518], ["Ga", 0.3314, 0.9992, 0.0491], ["Ga", 0.1667, 0.1681, 0.0485], ["Ga", 0.333, 0.4973, 0.0507], ["Ga", 0.5027, 0.8355, 0.0501], ["Ga", 0.4995, 0.3324, 0.0494], ["Ga", 0.6643, 0.6667, 0.0496], ["Ga", 0.8336, 0.0007, 0.0484], ["Ga", 0.6674, 0.1671, 0.0496], ["Ga", 0.8324, 0.4975, 0.0507], ["Ga", 0.0017, 0.836, 0.051], ["Ga", 0.9991, 0.3337, 0.0493], ["N", 0.0, 0.5, 0.0623], ["N", 0.1667, 0.8333, 0.0623], ["N", 0.0, 0.0, 0.0623], ["N", 0.1667, 0.3333, 0.0623], ["N", 0.3333, 0.6667, 0.0623], ["N", 0.3333, 0.1667, 0.0623], ["N", 0.5, 0.5, 0.0623], ["N", 0.6667, 0.8333, 0.0623], ["N", 0.5, 0.0, 0.0623], ["N", 0.6667, 0.3333, 0.0623], ["N", 0.8333, 0.6667, 0.0623], ["N", 0.8333, 0.1667, 0.0623], ["Ga", 0.0, 0.5, 0.1], ["Ga", 0.1667, 0.8333, 0.1], ["Ga", 0.0, 0.0, 0.1], ["Ga", 0.1667, 0.3333, 0.1], ["Ga", 0.3333, 0.6667, 0.1], ["Ga", 0.3333, 0.1667, 0.1], ["Ga", 0.5, 0.5, 0.1], ["Ga", 0.6667, 0.8333, 0.1], ["Ga", 0.5, 0.0, 0.1], ["Ga", 0.6667, 0.3333, 0.1], ["Ga", 0.8333, 0.6667, 0.1], ["Ga", 0.8333, 0.1667, 0.1], ["N", 0.1667, 0.6667, 0.1123], ["N", 0.3333, 1.0, 0.1123], ["N", 0.1667, 0.1667, 0.1123], ["N", 0.3333, 0.5, 0.1123], ["N", 0.5, 0.8333, 0.1123], ["N", 0.5, 0.3333, 0.1123], ["N", 0.6667, 0.6667, 0.1123], ["N", 0.8333, 1.0, 0.1123], ["N", 0.6667, 0.1667, 0.1123], ["N", 0.8333, 0.5, 0.1123], ["N", 0.0, 0.8333, 0.1123], ["N", 1.0, 0.3333, 0.1123], ["Ga", 0.1667, 0.6667, 0.15], ["Ga", 0.3333, 1.0, 0.15], ["Ga", 0.1667, 0.1667, 0.15], ["Ga", 0.3333, 0.5, 0.15], ["Ga", 0.5, 0.8333, 0.15], ["Ga", 0.5, 0.3333, 0.15], ["Ga", 0.6667, 0.6667, 0.15], ["Ga", 0.8333, 1.0, 0.15], ["Ga", 0.6667, 0.1667, 0.15], ["Ga", 0.8333, 0.5, 0.15], ["Ga", 0.0, 0.8333, 0.15], ["Ga", 1.0, 0.3333, 0.15], ["N", 0.0, 0.5, 0.1623], ["N", 0.1667, 0.8333, 0.1623], ["N", 0.0, 0.0, 0.1623], ["N", 0.1667, 0.3333, 0.1623], ["N", 0.3333, 0.6667, 0.1623], ["N", 0.3333, 0.1667, 0.1623], ["N", 0.5, 0.5, 0.1623], ["N", 0.6667, 0.8333, 0.1623], ["N", 0.5, 0.0, 0.1623], ["N", 0.6667, 0.3333, 0.1623], ["N", 0.8333, 0.6667, 0.1623], ["N", 0.8333, 0.1667, 0.1623], ["Ga", 0.0, 0.5, 0.2], ["Ga", 0.1667, 0.8333, 0.2], ["Ga", 0.0, 0.0, 0.2], ["Ga", 0.1667, 0.3333, 0.2], ["Ga", 0.3333, 0.6667, 0.2], ["Ga", 0.3333, 0.1667, 0.2], ["Ga", 0.5, 0.5, 0.2], ["Ga", 0.6667, 0.8333, 0.2], ["Ga", 0.5, 0.0, 0.2], ["Ga", 0.6667, 0.3333, 0.2], ["Ga", 0.8333, 0.6667, 0.2], ["Ga", 0.8333, 0.1667, 0.2], ["N", 0.1667, 0.6667, 0.2123], ["N", 0.3333, 1.0, 0.2123], ["N", 0.1667, 0.1667, 0.2123], ["N", 0.3333, 0.5, 0.2123], ["N", 0.5, 0.8333, 0.2123], ["N", 0.5, 0.3333, 0.2123], ["N", 0.6667, 0.6667, 0.2123], ["N", 0.8333, 1.0, 0.2123], ["N", 0.6667, 0.1667, 0.2123], ["N", 0.8333, 0.5, 0.2123], ["N", 0.0, 0.8333, 0.2123], ["N", 1.0, 0.3333, 0.2123], ["H", 0.3333, 1.0, 0.2319], ["H", 0.1667, 0.1667, 0.2319], ["H", 0.3333, 0.5, 0.2319], ["H", 0.5, 0.8333, 0.2319], ["H", 0.6667, 0.6667, 0.2319], ["H", 0.6667, 0.1667, 0.2319], ["H", 0.8333, 0.5, 0.2319], ["H", 0.0, 0.8333, 0.2319], ["H", 1.0, 0.3333, 0.2319], ["O", 0.3239, 0.4367, 0.6972], ["Ba", 0.7136, 0.1887, 0.8798], ["Ba", 0.5429, 0.8018, 0.8056], ["O", 0.476, 0.4823, 0.9643], ["O", 0.4686, 0.8738, 0.7072], ["O", 0.7268, 0.8206, 0.5753], ["O", 0.0699, 0.8616, 0.8269], ["O", 0.9894, 0.3978, 0.7091], ["Ba", 0.1529, 0.7097, 0.7949], ["Ba", 0.4618, 0.8455, 0.9264], ["O", 0.3778, 0.8997, 0.8248], ["Ti", 0.7985, 0.5844, 0.8855], ["O", 0.2505, 0.7912, 0.8976], ["Ti", 0.516, 0.0864, 0.8244], ["Ba", 0.4674, 0.4286, 0.8501], ["Ba", 0.7008, 0.6155, 0.9436], ["O", 0.6308, 0.7287, 0.7131], ["Ba", 0.7704, 0.4859, 0.6133], ["O", 0.5176, 0.1761, 0.7955], ["O", 0.9688, 0.7538, 0.6422], ["O", 0.4353, 0.2043, 0.6995], ["Ba", 0.2146, 0.1886, 0.7172], ["O", 0.0145, 0.988, 0.7518], ["O", 0.0617, 0.9971, 0.678], ["Ba", 0.4722, 0.0585, 0.6693], ["O", 0.212, 0.3512, 0.8648], ["O", 0.6667, 0.339, 0.9636], ["O", 0.1325, 0.2263, 0.629], ["Ti", 0.8859, 0.7425, 0.8218], ["O", 0.1621, 0.4106, 0.966], ["Ba", 0.9617, 0.9992, 0.6036], ["O", 0.8444, 0.4576, 0.8957], ["Ba", 0.3908, 0.1675, 0.5959], ["O", 0.6227, 0.5312, 0.8956], ["O", 0.8974, 0.3553, 0.6336], ["O", 0.2727, 0.9231, 0.7601], ["Ti", 0.6304, 0.8919, 0.7191], ["Ba", 0.8592, 0.025, 0.9353], ["O", 0.893, 0.7465, 0.9037], ["O", 0.4893, 0.1725, 0.8521], ["O", 0.4092, 0.304, 0.7546], ["O", 0.6923, 0.1159, 0.8278], ["Ba", 0.9574, 0.4191, 0.939], ["Ba", 0.511, 0.1082, 0.7471], ["O", 0.8355, 0.1911, 0.9636], ["Ba", 0.7788, 0.8012, 0.6684], ["O", 0.2333, 0.6268, 0.6356], ["Ba", 0.0979, 0.8284, 0.7252], ["Ba", 0.0515, 0.2641, 0.8213], ["Ti", 0.0803, 0.2056, 0.8841], ["O", 0.3092, 0.3258, 0.8075], ["O", 0.7932, 0.6164, 0.8492], ["Ba", 0.0169, 0.555, 0.6657], ["Ba", 0.5691, 0.4603, 0.7157], ["O", 0.3251, 0.6385, 0.5763], ["Ba", 0.5378, 0.7404, 0.607], ["Ba", 0.7836, 0.7725, 0.7609], ["O", 0.0388, 0.6663, 0.9741], ["Ba", 0.9472, 0.1877, 0.6633], ["O", 0.4557, 0.5869, 0.771], ["Ba", 0.2351, 0.6091, 0.8618], ["Ba", 0.7288, 0.8426, 0.8671], ["O", 0.9356, 0.1117, 0.8628], ["Ba", 0.1215, 0.8811, 0.9304], ["Ba", 0.397, 0.6595, 0.671], ["O", 0.1793, 0.3471, 0.7604], ["O", 0.9932, 0.5523, 0.5777], ["Ti", 0.9159, 0.4696, 0.7317], ["O", 0.6658, 0.9573, 0.9005], ["O", 0.3291, 0.3302, 0.562], ["O", 0.4923, 0.0063, 0.9653], ["O", 0.146, 0.0986, 0.8994], ["O", 0.7925, 0.8305, 0.8126], ["O", 0.6422, 0.3294, 0.5762], ["Ba", 0.2081, 0.7705, 0.6002], ["O", 0.0497, 0.482, 0.8219], ["O", 0.8492, 0.5712, 0.7152], ["Ba", 0.1137, 0.4098, 0.6019], ["O", 0.2594, 0.9978, 0.6344], ["O", 0.7802, 0.0288, 0.7024], ["O", 0.1199, 0.9593, 0.5657], ["O", 0.5084, 0.1343, 0.9183], ["Ba", 0.2794, 0.5775, 0.7333], ["Ba", 0.2131, 0.0595, 0.7891], ["O", 0.7951, 0.3283, 0.7533], ["O", 0.556, 0.6004, 0.6458], ["Ti", 0.3483, 0.397, 0.7751], ["O", 0.8797, 0.647, 0.7934], ["O", 0.9011, 0.1717, 0.5765], ["O", 0.1921, 0.8248, 0.6795], ["O", 0.4808, 0.6693, 0.8469], ["O", 0.5534, 0.2605, 0.6334], ["O", 0.3505, 0.1589, 0.9626], ["O", 0.0686, 0.5999, 0.749], ["Ba", 0.2468, 0.9686, 0.867], ["O", 0.7574, 0.97, 0.6355], ["Ba", 0.2775, 0.3187, 0.9364], ["Ba", 0.7894, 0.3825, 0.8022], ["Ba", 0.3704, 0.3254, 0.6529], ["O", 0.0147, 0.9668, 0.9643], ["O", 0.6652, 0.9414, 0.7532], ["Ti", 0.5164, 0.1695, 0.9508], ["Ti", 0.1216, 0.9018, 0.6578], ["Ba", 0.9137, 0.1662, 0.7443], ["Ba", 0.7048, 0.1422, 0.6064], ["O", 0.0271, 0.2773, 0.9104], ["O", 0.6587, 0.8147, 0.9616], ["O", 0.4648, 0.9825, 0.5786]]}, "definitions": "The barrier for holes is the channel's valence edge less the insulator's, and that for electrons is the insulator's conduction edge less the channel's. By our own rule, the glass's valence edge passes over one filled level for every 20 anions, which in oxides usually puts it 0.2 to 0.7 eV under the highest, and with nitrogen can put it further. Its conduction edge passes over up to as many empty levels that are spread over fewer than ten atoms.", "run_times": ["r²SCAN and HSE06 on the channel's crystal (4 atoms): 11 s on 16 vCPUs (Intel Xeon).", "melt, quench and vibrations of the glass with PET-MAD, 6 runs (88 atoms): 567 to 1,671 s each on 4 vCPUs (AMD EPYC, Intel Xeon).", "r²SCAN relaxation of the glass in the DFT code, 6 runs (88 atoms): 471 to 1,022 s each on 16 vCPUs (Intel Xeon).", "levels of the glass in the DFT code, once with HSE06 and twice with dielectric-dependent PBE0, 6 runs (88 atoms): 453 to 738 s each on 16 vCPUs (Intel Xeon).", "melt and quench of the insulator on the channel with PET-MAD, 10 runs (276 atoms): 852 to 2,366 s each on 16 vCPUs (AMD EPYC).", "r²SCAN relaxation of the stack in the DFT code, 10 runs (366 atoms): 873 to 1,919 s each on 16 vCPUs (Intel Xeon)."]}